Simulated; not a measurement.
{"series": "Permittivity and gap: anatase TiO₂ with 4 M for Ti and 8 Sb for Ti in 12 formula units, in the lowest arrangement found, stress-free", "what_changes": "M", "about": "These values are gathered from the members' own records, and the series may have further members that aren't given here. A pair of members is compared in the methods that have both. The methods disagree on it if two put it in opposite orders, each by more than any stated margin, and it's otherwise too close to tell if one is within that margin. Signs are counted likewise. A percentage is null where the mean size is within the margin. Agreement between methods doesn't show that they're right.", "quantities": [{"quantity": "1000 over the mean static permittivity", "methods_and_checks": ["DFT in VASP at 0 K, in small ordered cells, from structures that the learned potential PET-MAD proposed. Each functional has its own relaxations. A ferroelectric cell's permittivity is that of one frozen domain. So a dopant or strain that makes it more polar can lower it here, and yet raise it at room temperature, by bringing the Curie point nearer. No such permittivity has a check against measurements. Of the checks against measurements that bear on such cells, r²SCAN+rVV10 passed 1 and missed 3, as the members' records say. It missed the check of changes with doping and alloying. A doped cell is one arrangement in one shape of cell, either of which can decide the sign of a change."], "members": [{"member": "Mg", "note": "As the cell repeats, its added Sb and Mg atoms form an endless network of sites under 4 Å apart. By formal charges, its ions' shifts give a polarisation in µC/cm² of 2.4 in r²SCAN+rVV10, 2.5 in PBEsol and 2.4 in the LDA. Its own record lists a doubt.", "r²SCAN+rVV10": 111.7, "PBEsol": 104.2, "LDA": 109.4}, {"member": "Zn", "note": "As the cell repeats, its added Sb and Zn atoms form an endless network of sites under 4 Å apart. By formal charges, its ions' shifts give a polarisation in µC/cm² of 2 in r²SCAN+rVV10, 2.1 in PBEsol and 2.1 in the LDA. Its own record lists a doubt.", "r²SCAN+rVV10": 94.2, "PBEsol": 87.0, "LDA": 92.0}], "agreement": {"margin": 0.8, "all methods": {"on_each_member's_sign": {"agree": 2, "disagree": 0}, "on_each_pair's_order": {"agree": 1, "disagree": 0}}, "PBEsol against r²SCAN+rVV10": {"on_each_member's_sign": {"agree": 2, "disagree": 0}, "on_each_pair's_order": {"agree": 1, "disagree": 0}, "mean_difference": -7.35, "mean_absolute_difference_as_percent_of_the_mean_size": 7.1, "mean_absolute_difference_in_changes_between_members_as_percent_of_their_mean_size": 1.7}, "LDA against r²SCAN+rVV10": {"on_each_member's_sign": {"agree": 2, "disagree": 0}, "on_each_pair's_order": {"agree": 1, "disagree": 0}, "mean_difference": -2.25, "mean_absolute_difference_as_percent_of_the_mean_size": 2.2, "mean_absolute_difference_in_changes_between_members_as_percent_of_their_mean_size": 0.6}}}, {"quantity": "the permittivity between fields of ±1 MV/cm along the most polarisable axis", "methods_and_checks": ["DFT in VASP at 0 K, in small ordered cells, from structures that the learned potential PET-MAD proposed. Each functional has its own relaxations. Of the checks against measurements that bear on such cells, r²SCAN+rVV10 passed none and missed 1, as the members' records say. A doped cell is one arrangement in one shape of cell, either of which can decide the sign of a change."], "members": [{"member": "Mg", "note": "As the cell repeats, its added Sb and Mg atoms form an endless network of sites under 4 Å apart. Its own record lists a doubt.", "r²SCAN+rVV10": 9.47, "PBEsol": 10.3, "LDA": 9.7}, {"member": "Zn", "note": "As the cell repeats, its added Sb and Zn atoms form an endless network of sites under 4 Å apart. Its own record lists a doubt.", "r²SCAN+rVV10": 11.2, "PBEsol": 12.4, "LDA": 11.5}], "agreement": {"margin": 0.3, "all methods": {"on_each_member's_sign": {"agree": 2, "disagree": 0}, "on_each_pair's_order": {"agree": 1, "disagree": 0}}, "PBEsol against r²SCAN+rVV10": {"on_each_member's_sign": {"agree": 2, "disagree": 0}, "on_each_pair's_order": {"agree": 1, "disagree": 0}, "mean_difference": 1.02, "mean_absolute_difference_as_percent_of_the_mean_size": 9.8, "mean_absolute_difference_in_changes_between_members_as_percent_of_their_mean_size": 21.4}, "LDA against r²SCAN+rVV10": {"on_each_member's_sign": {"agree": 2, "disagree": 0}, "on_each_pair's_order": {"agree": 1, "disagree": 0}, "mean_difference": 0.265, "mean_absolute_difference_as_percent_of_the_mean_size": 2.6, "mean_absolute_difference_in_changes_between_members_as_percent_of_their_mean_size": 4.0}}}, {"quantity": "the gap, in eV", "methods_and_checks": ["DFT in VASP at 0 K, in small ordered cells, from structures that the learned potential PET-MAD proposed. Each functional has its own relaxations, but for the hybrids and any G₀W₀, which are on the r²SCAN+rVV10 structures. Of the checks against measurements that bear on such cells, HSE06 passed 1 and missed none, as the members' records say. A doped cell is one arrangement in one shape of cell, either of which can decide the sign of a change."], "members": [{"member": "Mg", "note": "As the cell repeats, its added Sb and Mg atoms form an endless network of sites under 4 Å apart. Its own record lists a doubt.", "r²SCAN+rVV10": 1.7, "PBEsol": 0.95, "LDA": 1.14, "HSE06": 2.81, "dielectric-dependent hybrid": 3.6}, {"member": "Zn", "note": "As the cell repeats, its added Sb and Zn atoms form an endless network of sites under 4 Å apart. Its own record lists a doubt.", "r²SCAN+rVV10": 1.26, "PBEsol": 0.6, "LDA": 0.73, "HSE06": 2.36, "dielectric-dependent hybrid": 2.83}], "agreement": {"margin": 0.02, "all methods": {"on_each_member's_sign": {"agree": 2, "disagree": 0}, "on_each_pair's_order": {"agree": 1, "disagree": 0}}, "PBEsol against r²SCAN+rVV10": {"on_each_member's_sign": {"agree": 2, "disagree": 0}, "on_each_pair's_order": {"agree": 1, "disagree": 0}, "mean_difference": -0.705, "mean_absolute_difference_as_percent_of_the_mean_size": 47.6, "mean_absolute_difference_in_changes_between_members_as_percent_of_their_mean_size": 20.5}, "LDA against r²SCAN+rVV10": {"on_each_member's_sign": {"agree": 2, "disagree": 0}, "on_each_pair's_order": {"agree": 1, "disagree": 0}, "mean_difference": -0.545, "mean_absolute_difference_as_percent_of_the_mean_size": 36.8, "mean_absolute_difference_in_changes_between_members_as_percent_of_their_mean_size": 6.8}, "HSE06 against r²SCAN+rVV10": {"on_each_member's_sign": {"agree": 2, "disagree": 0}, "on_each_pair's_order": {"agree": 1, "disagree": 0}, "mean_difference": 1.1, "mean_absolute_difference_as_percent_of_the_mean_size": 74.7, "mean_absolute_difference_in_changes_between_members_as_percent_of_their_mean_size": 2.3}, "dielectric-dependent hybrid against r²SCAN+rVV10": {"on_each_member's_sign": {"agree": 2, "disagree": 0}, "on_each_pair's_order": {"agree": 1, "disagree": 0}, "mean_difference": 1.74, "mean_absolute_difference_as_percent_of_the_mean_size": 117.2, "mean_absolute_difference_in_changes_between_members_as_percent_of_their_mean_size": 75.0}}}]}